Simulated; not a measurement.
{"formula": "TiMo2AlC2", "space_group": "P6_3/mmc", "property": "orbital make-up of the electronic states", "method": {"name": "r²SCAN, with Löwdin's projections of the states", "program": "our DFT code", "known_error": "In our tests on 61 crystals, our DFT code and VASP agreed within 0.05 eV on a centre and 1 point on a share nine times in ten, but another choice of orbitals often changes a share by 10 to 60% of itself, and typically moves a centre by 0.1 eV, or by 0.3 for an early metal's d and 0.7 for a metal's p."}, "notes": ["Our DFT code projects the states on free atoms' orbitals, made orthogonal by Löwdin's method, and our own script averages over energy, so counts and shares are approximate.", "A shell's centre is the mean energy of the middle 80% of its filled states, over all its element's atoms, and its marks are the means around their 10% and 90% points. Its count includes its share of the bonds, so a formally empty shell has one too.", "Energies are from the Fermi level, and states are counted down to −17 eV. A shell may have gaps between its marks, so its centre is a mean and needn't be a level. Weight in a distant band can pull a mark far out, and the centre too.", "Densities of states are of both spins, and are converged to about 5%, except beside narrow peaks and in dips. Those at the Fermi level are averaged over about 0.1 eV, so beside a steep edge they take in its tail.", "The rest of the states lies in shells that aren't named, such as most elements' outer s, or in no orbital, as between the atoms. Most metals' empty p shells aren't projected on, so their neighbours' counts and shares take in part of that weight."], "values": {"filled_shells": {"Ti 3d": {"electrons_per_atom": 2.8, "centre_eV": -3.86, "lower_mark_eV": null, "upper_mark_eV": -1.1}, "Mo 4d": {"electrons_per_atom": 5.2, "centre_eV": -3.42, "lower_mark_eV": -7.5, "upper_mark_eV": -0.7}, "Al 3p": {"electrons_per_atom": 2.1, "centre_eV": -3.78, "lower_mark_eV": -7.5, "upper_mark_eV": -1.9}, "C 2p": {"electrons_per_atom": 3.2, "centre_eV": -4.6, "lower_mark_eV": -6.4, "upper_mark_eV": -2.4}}, "states_at_the_fermi_level_per_eV_per_atom": 0.48, "mean_states_per_eV_per_atom_in_ranges_from_the_fermi_level": {"−1.5 to 0 eV": 0.32, "−0.3 to 0 eV": 0.42, "0 to 0.3 eV": 0.45, "0 to 1.5 eV": 0.48}, "shares_at_the_fermi_level_percent": {"Mo 4d": 77, "Ti 3d": 10, "C 2p": 6, "Al 3p": 5, "the rest": 3}, "states_at_the_fermi_level_per_eV_per_atom_of_its_element": {"Ti 3d": 0.27, "Mo 4d": 1.1, "Al 3p": 0.14, "C 2p": 0.085}}, "structure": {"cell": {"a": 2.988, "c": 18.741}, "sites": [["Ti", "2a", 0, 0, 0], ["Mo", "4f", "1/3", "2/3", 0.1336], ["Al", "2b", 0, 0, 0.25], ["C", "4f", "1/3", "2/3", 0.5684]], "relaxed_in": "r²SCAN", "starting_structure": "a calculated one from the Open Quantum Materials Database"}, "ground_state": {"method": "r²SCAN", "program": "our DFT code", "energy_above_hull_meV_per_atom": 5, "magnetic_order": "none"}, "notes_on_the_results": {"notes": ["Part of Ti 3d lies far down, among the s bands, which pull its lower mark down to −9.1 eV, so that isn't given as a value.", "Within 1.5 eV of the Fermi level the density of states, per eV and atom and averaged over about 0.1 eV, is highest (0.62) at the upper end of that range. Within 1.5 eV of the Fermi level it is lowest (0.25) at −1.10 eV."]}, "run_times": {"this_property": ["Our DFT code, r²SCAN single point with density of states (12 atoms, 588 k-points, 2,500-point k-mesh for the density of states): 7 s on 16 vCPUs (AMD EPYC)."]}}